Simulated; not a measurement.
{"formula": "CrF4", "space_group": "I4_1md", "property": "orbital make-up of the electronic states", "method": {"name": "r²SCAN+U (U = 1 eV on Cr), with Löwdin's projections of the states", "program": "our DFT code", "known_error": "In our tests on eleven compounds of Cr to Ni, VASP's U, which acts on other orbitals than our DFT code's, gave the d states 1 to 9 points more of the valence edge, in one made the lowest empty state another band's, and moved the d states' centre up by up to 0.4 eV and the anion's p down by up to 0.6 in the five where those were compared, while another choice of orbitals often changes a share by 10 to 60% of itself."}, "notes": ["Our DFT code projects the states on free atoms' orbitals, made orthogonal by Löwdin's method, and our own script averages over energy, so counts and shares are approximate.", "A shell's centre is the mean energy of the middle 80% of its filled states, over all its element's atoms, and its marks are the means around their 10% and 90% points. Its count includes its share of the bonds, so a formally empty shell has one too.", "What a shell has below the lowest energy that is counted, as in the 2s bands of N, O and F, is left out, so its count can be short.", "Energies are from the valence-band top, and states are counted down to −12 eV. A shell may have gaps between its marks, so its centre is a mean and needn't be a level. Weight in a distant band can pull a mark far out, and the centre too.", "The U lowers the filled states of the shell that it acts on and raises the empty ones, so these figures depend on its size.", "The shares of the highest filled and the lowest empty state are means over any states that are degenerate with them. Those within 0.3 eV can differ, since a flatter band nearby can outweigh that state.", "The rest of the states lies in shells that aren't named, such as most elements' outer s, or in no orbital, as between the atoms. Most metals' empty p shells aren't projected on, so their neighbours' counts and shares take in part of that weight.", "The remaining notes are on the crystal's structure and ground state.", "In our tests on five chlorides and bromides, the gap in r²SCAN with a U was up to 1.5 eV too narrow. We have tested no fluoride, whose gap may be several eV too narrow.", "r²SCAN+U can choose the wrong magnetic order, or give one to a crystal that really has none."], "caution": "The crystal's structure or ground state is in some doubt; see the notes after the results.", "structure": {"cell": {"a": 6.328, "c": 5.967}, "sites": [["Cr", "4a", 0, 0, 0], ["F", "8b", 0, 0.1975, 0.2465], ["F", "8b", 0, 0.2071, 0.8168]], "relaxed_in": "r²SCAN+U (U = 1 eV on Cr)", "starting_structure": "a calculated one from the Open Quantum Materials Database"}, "values": {"filled_shells": {"Cr 3d": {"electrons_per_atom": 3.7, "centre_eV": -3.34, "lower_mark_eV": -5.4, "upper_mark_eV": -0.2}, "F 2p": {"electrons_per_atom": 5.5, "centre_eV": -3.27, "lower_mark_eV": -5.3, "upper_mark_eV": -1.7}}, "shares_within_0.3_eV_of_the_valence_band_top_percent": {"Cr 3d": 53, "F 2p": 44, "the rest": 3}, "shares_within_0.3_eV_of_the_conduction_band_bottom_percent": {"Cr 3d": 66, "F 2p": 29, "the rest": 4}, "shares_of_the_highest_filled_state_percent": {"Cr 3d": 52, "F 2p": 45, "the rest": 3}, "shares_of_the_lowest_empty_state_percent": {"Cr 3d": 69, "F 2p": 27, "the rest": 4}}, "ground_state": {"method": "r²SCAN+U", "program": "our DFT code", "energy_above_hull_meV_per_atom": 12, "magnetic_order": "antiferromagnetic"}, "notes_on_the_results": {"notes": ["The remaining notes are on the crystal's structure and ground state.", "The crystal's relaxation began in space group Fdd2 with 10 atoms in the primitive cell, and ended within 0.03 Å of the higher symmetry of space group I4_1md.", "The crystal lies 12 meV per atom above another structure of this formula, a measured one (COD 1535142) in space group C2/c.", "The electrons with a U may settle in several states, and this is the lowest that a search found in this cell."]}, "run_times": {"this_property": ["Our DFT code, r²SCAN+U single point with density of states (10 atoms, 6×6×6 k-mesh, 13×13×13 k-mesh for the density of states, spin-polarised): 1.9 min on 16 vCPUs (Intel Xeon)."]}}